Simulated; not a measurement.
{"formula": "Y6IrSn2", "space_group": "P-62m", "property": "electric field gradients and quadrupole couplings", "method": {"name": "r²SCAN", "program": "dft", "known_error": "These runs use the DFT code's usual PAW data, as the ground state did."}, "notes": ["The gradients are for atoms at rest. Vzz is the tensor's principal value of largest size. A coupling is the size of eQVzz/h, for the isotope's tabulated quadrupole moment Q (Stone, IAEA, INDC(NDS)-0833, 2021). A site's number counts its element's sites in the structure's order.", "Spin–orbit coupling is left out, which can move the gradients at and beside Ir and Sn. In our tests it moved some heavy elements' by next to nothing, and Bi's in Bi₂Se₃ by over half.", "The gradients are those of the magnetic state, whose order, uneven filling of the orbitals or slight distortion can give a site a gradient or an asymmetry that the structure's symmetry forbids. Where it makes a site's atoms differ, the largest is given. An NQR line leaves out the hyperfine field of that order, which would split it.", "The remaining notes are on the crystal's structure and ground state.", "r²SCAN can give a metal moments that are too large, or that the real one lacks, and can choose the wrong order."], "caution": "Some of these results are doubtful; see the notes after them.", "values": {"sites": {"Y1": {"Vzz_1e21_V_per_m2": 0.68, "asymmetry": 0.1}, "Y2": {"Vzz_1e21_V_per_m2": 4.44, "asymmetry": 0.33}, "Ir": {"Vzz_1e21_V_per_m2": 18.7, "asymmetry": 0.0, "Vzz_axis": "along c", "isotope": "191Ir", "quadrupole_coupling_size_MHz": 369, "highest_NQR_line_MHz": 185}, "Sn": {"Vzz_1e21_V_per_m2": 2.26, "asymmetry": 0.0}}}, "structure": {"cell": {"a": 8.199, "c": 4.279}, "sites": [["Y", "3f", 0.3995, 0, 0], ["Y", "3g", 0.7585, 0, 0.5], ["Ir", "1a", 0, 0, 0], ["Sn", "2d", "1/3", "2/3", 0.5]], "relaxed_in": "r²SCAN", "starting_structure": "a calculated one from the Alexandria database"}, "ground_state": {"method": "r²SCAN", "program": "dft", "energy_above_hull_meV_per_atom": 46, "magnetic_order": "ferromagnetic", "kind_of_order_is_decided_in_this_method": false}, "notes_on_the_results": {"notes": ["By Löwdin's projections in the DFT code, Ir's d orbitals hold 8.06 electrons, and dxy + dx²−y² − (dxz + dyz)/2 − dz² is −0.02, with z along the axis of Vzz. These counts move charge from anions to cations, so they compare only between sites with like neighbours, and to about 0.03 electron. A positive imbalance makes Vzz more positive, but uneven p orbitals, which aren't counted, often outweigh it.", "The gradient at Ir is less sure than the known error says.", "At Y1, Y2 and Sn, a coarser mesh of k-points may change the gradient by up to a quarter, or by 0.04 × 10²¹ V/m² where it is small."]}, "run_times": {"this_property": ["r²SCAN single point with electric field gradients (9 atoms, 1,900 k-points, spin-polarised): 13 min on 4 vCPUs (Intel Xeon).", "r²SCAN single point with electric field gradients on a coarser k-mesh as a check (9 atoms, 960 k-points, spin-polarised): 7.1 min on 4 vCPUs (Intel Xeon).", "r²SCAN single point (9 atoms, 432 k-points, spin-polarised): 2.4 min on 4 vCPUs (AMD EPYC).", "Together these used 91 vCPU-minutes."]}}